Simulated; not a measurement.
{"formula": "C10H9BrClNO2", "space_group": "P2_1", "property": "refractive index and optical absorption", "method": {"name": "r²SCAN+rVV10 by independent particles, moved to HSE06's gap, without excitons, local fields, phonons or spin–orbit coupling", "program": "dft", "known_error": "In our tests on three crystals of molecules or rare-gas atoms the refractive index was 6 to 9% too high, partly because their relaxed cells are denser than the measured ones."}, "notes": ["Local fields, which are strong in a molecule or a molecular ion, would lower the index most along its bonds, and can halve the birefringence, though they hardly changed a carbonate's.", "The onsets rest on HSE06's gap, which is too narrow in such crystals, and leave out excitons, which lower a real edge and so take back much of that error, or reverse it. In our two tests, that gap lay 0.3 and 0.4 eV above the measured edge of absorption.", "Coordinates of k are in the reciprocal axes of the conventional cell.", "The remaining notes are on the crystal's structure and ground state.", "In a crystal of molecules, the gap in r²SCAN+rVV10 was typically 35 to 45% narrower than by G₀W₀ in our tests."], "structure": {"cell": {"a": 5.86, "b": 7.578, "c": 11.239, "beta": 95.91}, "sites": [["C", "2a", 0.0009, 0, 0.0615], ["C", "2a", 0.0327, 0.9372, 0.3784], ["C", "2a", 0.0393, 0.7422, 0.3396], ["C", "2a", 0.0617, 0.555, 0.7258], ["C", "2a", 0.0815, 0.0721, 0.1719], ["C", "2a", 0.126, 0.0145, 0.9633], ["C", "2a", 0.2925, 0.1599, 0.1837], ["C", "2a", 0.3341, 0.1031, 0.9773], ["C", "2a", 0.3909, 0.8154, 0.4326], ["C", "2a", 0.4198, 0.1749, 0.0867], ["H", "2a", 0.0222, 0.7271, 0.2424], ["H", "2a", 0.0797, 0.453, 0.5505], ["H", "2a", 0.0599, 0.9598, 0.8776], ["H", "2a", 0.0909, 0.1638, 0.6226], ["H", "2a", 0.164, 0.4337, 0.9494], ["H", "2a", 0.2317, 0.5045, 0.7577], ["H", "2a", 0.3306, 0.0795, 0.4648], ["H", "2a", 0.3556, 0.2221, 0.2676], ["H", "2a", 0.4187, 0.7455, 0.9047], ["O", "2a", 0.2629, 0.6788, 0.3852], ["O", "2a", 0.4117, 0.2934, 0.5235], ["N", "2a", 0.2705, 0.9664, 0.422], ["Br", "2a", 0.4985, 0.1371, 0.8417], ["Cl", "2a", 0.1178, 0.7732, 0.6668]], "relaxed_in": "r²SCAN+rVV10", "starting_structure": "a measured one from the Crystallography Open Database"}, "values": {"refractive_index_at_long_wavelengths": 1.78, "electronic_permittivity": 3.15, "refractive_index_at_589_nm": 1.81, "refractive_index_at_589_nm_by_polarisation": {"along b": 1.72, "at 39° from a": 1.79, "at 33° from c": 1.92}, "birefringence_at_long_wavelengths": 0.17, "birefringence_at_589_nm": 0.198, "abbe_number": 29, "onset_of_direct_absorption_at_1_per_μm_eV": 4.91, "onset_above_band_gap_eV": 0.0, "onset_of_direct_absorption_at_10_per_μm_eV": 5.03, "direct_absorption_at_589_nm_per_μm": 0, "efficiency_of_an_ideal_solar_cell_0.5_μm_thick_by_direct_absorption_percent": 0.0}, "ground_state": {"method": "r²SCAN+rVV10", "program": "dft", "energy_above_hull_meV_per_atom": 259, "magnetic_order": "none"}, "notes_on_the_results": {"notes": ["Every transition is moved up by 0.79 eV, which makes the least direct gap 4.91 eV, as in HSE06. That is also its band gap.", "The transition across r²SCAN+rVV10's least direct gap, at the zone-boundary point k = (0.5, 0, −0.5), is weak: its Kane energy 2|p|²/m is 0.96 eV, as a mean over polarisations. The first transition at that point whose mean Kane energy is 1 eV or more lies 0.27 eV higher.", "Some polarisation reaches 1 per μm at 4.91 eV, and at 5.10 eV all of them do, a spread of 0.19 eV. The first polarisation lies at 5° from a and the last at 31° from c, 70° apart.", "Up to 12 eV, the mean ε₂, smoothed by 0.1 eV, has peaks of 4.9 at 5.3 eV, 3.3 at 5.9 eV, 2.1 at 7.4 eV and 3.0 at 9.4 eV."]}, "run_times": {"this_property": ["HSE06 single point with band energies (48 atoms, 18 k-points, bands at 6 k-points): 37 s on 16 vCPUs (Intel Xeon).", "r²SCAN+rVV10 single point with independent-particle optics (48 atoms, 36 k-points, 18-point k-mesh for the optics, 199 bands, k·p interpolation between the k-points): 31 s on 16 vCPUs (AMD EPYC).", "r²SCAN+rVV10 single point with independent-particle optics (48 atoms, 36 k-points, 1 k-point for the optics, 74 empty bands): 28 s on 16 vCPUs (AMD EPYC).", "Together these used 26 vCPU-minutes."]}}